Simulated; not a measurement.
{"material": "amorphous La₂Si₂O₇", "defect": "Pt in place of Si", "method": "These results are calculated by density functional theory, in the hybrid HSE06 unless a key names another functional. The film is modelled by 6 periodic cells, with no surface, which were chosen from 8 for a low energy, a wide gap and few dangling bonds. First the learned potential PET-MAD-S 1.6 quenched them from the melt at about 70 K/ps, with springs to keep hot anions from pairing. r²SCAN then aged each by keeping whichever of over 100 local disturbances lowered it, and r²SCAN+rVV10 relaxed it to zero stress. Plain r²SCAN then relaxed its atoms once more. Each site is a random Si atom of a cell. The film only relaxes about the defect, and isn't melted or annealed with it, so an impurity that was there during growth may be bonded otherwise. Our plane-wave PAW DFT code relaxed each charge at fixed volume and spin, first in r²SCAN (500 eV) from distorted starts and from the neighbouring charges' structures, and then in HSE06 (450 eV) from the best of those, at Γ. Spin–orbit coupling and zero-point motion are left out. Charged cells have Kumagai and Oba's correction, and vertical levels that of Gake et al., both in our own code, with the film's dielectric constants from perturbation theory in r²SCAN, at Γ in one to three of its cells.", "known_error": "In our tests, mostly on vacancies, H and main-group guests in oxides and nitrides, a site's thermodynamic level in HSE06 moved by 0.05 eV in VASP at the same structures (root mean square), by 0.2 in a cell four times as large, and by 0.2 with 60% more starts, which moved a mean of six sites by 0.1. Most hardly moved, and a few by 1 eV or more. Those starts moved HSE06's vertical levels by 0.4 eV, and formation energies in both HSE06 and r²SCAN by 0.2, apart from two sites in Si₃N₄. Where we compared them, HSE06's gaps of such cells lay from about 1.5 eV under measured ones (SiO₂ and AlN) to about 1 over (Nb₂O₅), so whether a level near an edge is in a real film's gap isn't settled.", "check_against_measurements": "In HSE06, eleven vertical levels in amorphous oxides were 0.9 eV from measured absorption, photoemission and detrapping energies (root mean square), which misses our bar of 0.6, though an absorption also has the attraction that these leave out. The error in a change was 1.2 eV, against 2.1 for predicting none. HSE06's thermodynamic levels in two silicate glasses failed against redox potentials in melts: under 80% of pairs were in order, and changes were worse than predicting none. A melt compensates each charge and these cells don't, and the errors follow the defect's charge, by about 1 eV for each unit.", "definitions": "A level is the Fermi level at which two relaxed charges are equal in energy, whatever barrier lies between them. A vertical level keeps the atoms of its first charge, and has no attraction between electron and hole. Each method's edges are its own highest filled and lowest empty levels of the same cell with nothing added. They can be tail states, and they and the film's own traps can lie on the miscoordinated atoms that a fast quench leaves. U is the level at which a charge gains an electron less that at which it loses one. It is given only at sites where every carrier is on or beside the defect, and the spin on the Pt changes in both steps with no bond between anions made or broken, so its mean needn't be the difference of the mean levels. A carrier counts as spread if under about half of it lies in a sphere of 15 atoms' volume. So small a cell can't hold a shallow, hydrogen-like state. A state with no unpaired electron is spin-restricted. Each method has its own state of each charge, which is the lowest that it found, except that one with a spread carrier has to be 0.7 eV lower to count, and one with a carrier trapped elsewhere 0.5 eV. Charges that weren't tried can be lower, as the film itself can trap further carriers. A bond is any contact within 0.45 Å of the covalent radii's sum that no third atom bridges at over 80°. Formation energies have the Fermi level at the method's own valence edge, and exchange atoms with fcc Pt and Si. They leave out what the glass itself gained, where undoing the defect shows a gain. If the Pt held all the change, its formal valence would be the charge plus 4. An atom's spin or share is that in its Voronoi cell.", "charges_tried": ["+1", "0", "−1", "−2", "−3", "−4"], "site": "2 of 6", "place_angstrom": [6.91, 8.04, 10.94], "bonds_of_the_Si_that_was_there_in_r2scan": "O at 1.61, O at 1.63, O at 1.65, O at 1.65 Å", "the_host_cells_atoms_by_number_of_bonds_in_r2scan": {"La": {"6": 3, "7": 6, "8": 11}, "O": {"2": 3, "3": 46, "4": 21}, "Si": {"4": 20}}, "structure_before_relaxing_made_from_the_r2scan_host": {"lattice_angstrom": [[11.827, -0.189, -0.436], [-0.199, 11.083, 0.387], [-0.418, 0.364, 11.994]], "positions_angstrom": {"La1": [1.03, 6.84, 3.81], "La2": [10.43, 5.67, 6.01], "La3": [8.43, 5.66, 9.57], "La4": [3.99, 1.27, 1.88], "La5": [2.91, 9.39, 6.31], "La6": [5.82, 4.3, 0.14], "La7": [7.05, 10.59, 5.03], "La8": [8.84, 6.11, 2.24], "La9": [1.8, 6.75, 9.69], "La10": [2.69, 10.22, 9.88], "La11": [7.77, 9.98, 1.3], "La12": [11.55, 1.12, 1.29], "La13": [2.99, 3.25, 8.86], "La14": [9.23, 2.0, 6.92], "La15": [5.1, 6.84, 8.0], "La16": [2.03, 3.06, 4.61], "La17": [10.99, 10.38, 5.57], "La18": [5.8, 3.87, 4.61], "La19": [10.89, 8.59, 11.68], "La20": [8.29, 9.49, 8.28], "O21": [2.77, 7.09, 5.68], "O22": [8.95, 10.99, 6.29], "O23": [1.11, 5.15, 5.8], "O24": [4.07, 0.0, 7.26], "O25": [2.17, 2.31, 6.85], "O26": [2.13, 4.99, 2.81], "O27": [11.23, 2.18, 9.66], "O28": [1.05, 8.43, 1.99], "O29": [6.11, 4.75, 8.75], "O30": [0.45, 8.97, 9.79], "O31": [10.27, 4.05, 8.0], "O32": [6.45, 2.63, 1.75], "O33": [5.21, 0.39, 9.42], "O34": [1.73, 1.18, 9.04], "O35": [5.89, 10.26, 2.7], "O36": [4.79, 6.58, 1.01], "O37": [1.58, 9.41, 4.34], "O38": [9.56, 0.3, 8.83], "O39": [3.09, 4.09, 12.76], "O40": [-0.1, 6.92, 8.24], "O41": [9.83, 8.36, 1.66], "O42": [7.16, 8.4, 6.33], "O43": [2.78, 8.4, 11.36], "O44": [4.95, 7.71, 3.37], "O45": [5.21, 2.36, 7.78], "O46": [7.23, 3.42, 6.64], "O47": [10.95, 10.37, 3.06], "O48": [11.35, 2.41, 3.29], "O49": [6.78, 0.2, 7.2], "O50": [1.0, 4.36, 9.55], "O51": [6.89, 7.72, 9.32], "O52": [4.47, 0.16, -0.29], "O53": [9.88, 7.75, 9.54], "O54": [4.22, 6.35, 10.51], "O55": [8.41, 6.4, 4.69], "O56": [9.17, 1.73, 11.07], "O57": [7.08, 7.73, 1.85], "O58": [10.85, 7.92, 4.13], "O59": [8.65, 9.45, 3.68], "O60": [6.31, 5.38, 2.65], "O61": [6.08, 6.04, 5.99], "O62": [8.91, 3.49, 2.67], "O63": [4.16, 2.32, 3.9], "O64": [11.52, 1.29, 6.61], "O65": [6.67, 1.3, 11.32], "O66": [3.29, 8.36, 8.47], "O67": [7.57, 3.89, 11.29], "O68": [4.69, 9.82, 4.89], "O69": [1.9, 2.44, 2.27], "O70": [10.53, 5.81, 0.51], "O71": [3.0, 5.49, 7.84], "O72": [7.98, 9.22, 11.2], "O73": [10.54, 4.64, 10.42], "O74": [7.57, 2.56, 9.08], "O75": [4.69, 2.82, 10.55], "O76": [8.45, 6.34, 7.27], "O77": [5.42, 8.64, 11.3], "O78": [10.81, 5.09, 3.42], "O79": [3.41, 9.66, 2.52], "O80": [0.43, 6.75, 11.61], "O81": [10.78, 11.03, 11.55], "O82": [7.37, 1.86, 4.06], "O83": [1.22, 10.73, 7.26], "O84": [10.42, 8.93, 7.3], "O85": [7.2, 6.57, 11.58], "O86": [9.87, 3.5, 5.2], "O87": [1.48, 11.13, 2.13], "O88": [0.69, 4.02, 0.8], "O89": [3.65, 4.54, 5.53], "O90": [8.69, 1.0, 1.83], "Si91": [10.1, 8.98, 3.14], "Si92": [1.76, 9.68, 2.75], "Si93": [4.15, 7.63, 11.54], "Si94": [7.51, 6.82, 5.98], "Si95": [6.5, 3.36, 8.05], "Si96": [2.63, 5.58, 6.24], "Si97": [-0.56, 5.61, 12.13], "Si98": [1.21, 1.16, 7.49], "Si99": [10.27, 0.93, 10.11], "Si100": [11.28, 3.74, 9.22], "Si101": [10.29, 3.56, 3.65], "Si102": [7.83, 2.18, 2.52], "Si103": [4.75, 9.32, 3.36], "Si104": [7.74, 2.42, 10.74], "Si105": [2.14, 3.92, 1.61], "Si106": [5.8, 6.87, 2.28], "Si107": [11.1, 8.06, 8.48], "Si108": [5.38, 0.68, 7.8], "Si109": [5.1, 1.28, 10.8], "Pt110": [6.91, 8.04, 10.94]}}, "gap_in_hse06_ev": 5.89, "gap_in_r2scan_ev": 4.62, "levels": [{"charges": "+1/0", "above_valence_edge_in_hse06_ev": 0.99, "below_conduction_edge_in_hse06_ev": 4.9, "above_valence_edge_in_r2scan_ev": 0.37}, {"charges": "0/−1", "above_valence_edge_in_hse06_ev": 1.99, "below_conduction_edge_in_hse06_ev": 3.91, "above_valence_edge_in_r2scan_ev": 1.19}, {"charges": "−1/−2", "above_valence_edge_in_hse06_ev": 2.63, "below_conduction_edge_in_hse06_ev": 3.26, "above_valence_edge_in_r2scan_ev": 1.87}, {"charges": "−2/−3", "above_valence_edge_in_hse06_ev": 4.86, "below_conduction_edge_in_hse06_ev": 1.03, "above_valence_edge_in_r2scan_ev": 3.88}, {"charges": "−3/−4", "above_valence_edge_in_hse06_ev": 3.87, "below_conduction_edge_in_hse06_ev": 2.02, "above_valence_edge_in_r2scan_ev": 3.07}, {"charges": "−2/−4", "above_valence_edge_in_hse06_ev": 4.37, "below_conduction_edge_in_hse06_ev": 1.53, "above_valence_edge_in_r2scan_ev": 3.48}], "vertical_levels": [{"from_charge": "+1", "to_charge": "0", "above_valence_edge_in_hse06_ev": 2.3, "below_conduction_edge_in_hse06_ev": 3.59}, {"from_charge": "0", "to_charge": "+1", "above_valence_edge_in_hse06_ev": -0.12, "below_conduction_edge_in_hse06_ev": 6.01, "notes_on_hse06": ["Here it lies within the valence band."]}, {"from_charge": "0", "to_charge": "−1", "above_valence_edge_in_hse06_ev": 3.36, "below_conduction_edge_in_hse06_ev": 2.53}, {"from_charge": "−1", "to_charge": "0", "above_valence_edge_in_hse06_ev": 0.58, "below_conduction_edge_in_hse06_ev": 5.31}, {"from_charge": "−1", "to_charge": "−2", "above_valence_edge_in_hse06_ev": 4.08, "below_conduction_edge_in_hse06_ev": 1.82}, {"from_charge": "−2", "to_charge": "−1", "above_valence_edge_in_hse06_ev": 1.18, "below_conduction_edge_in_hse06_ev": 4.71}, {"from_charge": "−2", "to_charge": "−3", "above_valence_edge_in_hse06_ev": 6.72, "below_conduction_edge_in_hse06_ev": -0.83, "notes_on_hse06": ["Here it lies within the conduction band."]}, {"from_charge": "−3", "to_charge": "−2", "above_valence_edge_in_hse06_ev": 2.86, "below_conduction_edge_in_hse06_ev": 3.03}, {"from_charge": "−3", "to_charge": "−4", "above_valence_edge_in_hse06_ev": 6.25, "below_conduction_edge_in_hse06_ev": -0.36, "notes_on_hse06": ["Here it lies within the conduction band."]}, {"from_charge": "−4", "to_charge": "−3", "above_valence_edge_in_hse06_ev": 2.16, "below_conduction_edge_in_hse06_ev": 3.73}], "u_by_charge_in_hse06_ev": {"0": 0.99, "−1": 0.64, "−2": 2.23, "−3": -0.99}, "gained_by_the_glass_itself_in_hse06_ev": 0.04, "gained_by_the_glass_itself_in_r2scan_ev": 0.11, "states_in_hse06": [{"charge": "+1", "unpaired_electrons": 1, "carriers": "on or beside the defect", "lowest_of_the_charges_tried_at_fermi_levels": "below 0.99 eV", "formation_energy_in_r2scan_ev": 8.38, "correction_included_in_hse06_ev": 0.29, "bonds_of_the_added_Pt": "O at 1.84, O at 1.85, O at 1.95, O at 1.98, O at 2.08 Å", "atoms_with_most_spin": [{"atom": "O72", "spin": 0.39, "from_the_added_atom_angstrom": 1.8, "bonds": "Pt at 1.84, La at 2.55, La at 2.81 Å"}, {"atom": "Pt110", "spin": 0.38}, {"atom": "O77", "spin": 0.11, "from_the_added_atom_angstrom": 2.0, "bonds": "Si at 1.64, Pt at 1.98, La at 2.90 Å"}], "other_minima": [{"uncorrected_energy_over_this_in_hse06_ev": 0.17, "unpaired_electrons": 1}, {"uncorrected_energy_over_this_in_hse06_ev": 0.68, "unpaired_electrons": 3}], "unpaired_electrons_tried_in_either_method": [1, 3, 5], "starts": {"HSE06": 7, "r²SCAN": 24}, "largest_force_ev_per_angstrom": 0.014, "relaxed_positions_of_atoms_that_moved_over_0.15_angstrom": {"La1": [1.02, 6.74, 3.35], "La2": [10.6, 6.02, 5.78], "La3": [8.92, 5.8, 9.49], "La6": [5.88, 4.18, 0.05], "La8": [9.03, 6.11, 2.38], "La9": [1.57, 6.61, 9.64], "La10": [2.71, 10.06, 9.97], "La11": [7.84, 10.24, 1.36], "La14": [9.28, 2.16, 7.16], "La15": [5.01, 6.74, 8.07], "La17": [10.79, 10.74, 5.5], "O21": [3.54, 7.09, 6.07], "O22": [8.79, 11.24, 6.4], "O23": [1.3, 5.68, 5.58], "O24": [3.94, -0.28, 7.4], "O25": [1.99, 2.51, 6.82], "O26": [2.57, 4.99, 2.99], "O27": [11.49, 1.78, 10.19], "O28": [1.08, 8.68, 1.75], "O29": [5.58, 4.49, 8.56], "O31": [10.21, 3.79, 8.93], "O32": [6.65, 2.74, 1.71], "O34": [1.86, 1.02, 8.87], "O37": [1.69, 8.95, 4.21], "O39": [3.45, 3.94, 13.01], "O40": [-0.29, 7.05, 8.24], "O41": [9.69, 8.44, 1.56], "O43": [2.47, 8.06, 11.4], "O44": [5.17, 7.79, 3.21], "O45": [5.06, 2.12, 7.66], "O46": [7.1, 3.3, 6.57], "O48": [11.29, 2.22, 3.56], "O49": [6.58, -0.06, 7.19], "O50": [1.03, 4.14, 9.92], "O51": [7.0, 7.48, 9.37], "O53": [9.77, 8.14, 9.44], "O54": [4.05, 6.1, 10.49], "O56": [9.07, 1.83, 10.99], "O57": [7.0, 7.86, 1.31], "O58": [10.75, 7.69, 3.81], "O60": [6.57, 5.55, 2.53], "O61": [6.21, 5.97, 6.06], "O62": [8.97, 3.52, 2.92], "O64": [11.45, 1.3, 6.82], "O66": [3.02, 8.25, 8.57], "O67": [7.55, 4.02, 11.0], "O69": [1.65, 2.8, 2.0], "O70": [11.24, 5.94, 1.05], "O71": [2.76, 5.43, 7.87], "O72": [7.46, 9.64, 10.99], "O73": [10.99, 3.93, 11.49], "O74": [7.36, 2.45, 8.97], "O76": [8.65, 6.26, 7.22], "O77": [4.98, 8.55, 10.96], "O78": [10.96, 4.95, 3.5], "O80": [-0.57, 6.5, 10.98], "O81": [10.3, 10.88, 11.87], "O83": [1.18, 11.01, 6.75], "O84": [10.46, 9.12, 7.16], "O85": [8.03, 6.6, 11.73], "O86": [10.02, 3.66, 5.46], "O87": [1.59, 11.27, 2.6], "O88": [1.71, 5.14, 0.58], "O90": [8.86, 1.13, 1.88], "Si93": [3.91, 7.4, 11.45], "Si95": [6.28, 3.21, 7.93], "Si96": [2.79, 5.69, 6.24], "Si97": [-0.31, 5.63, 12.3], "Si99": [10.17, 0.82, 10.29], "Si100": [11.42, 3.39, 9.93], "Si101": [10.34, 3.5, 3.88], "Si104": [7.66, 2.49, 10.59], "Si105": [2.49, 4.14, 1.62], "Si106": [5.88, 6.92, 2.06], "Si107": [11.05, 8.3, 8.41], "Si108": [5.24, 0.49, 7.84], "Pt110": [6.83, 7.93, 11.26]}}, {"charge": "0", "unpaired_electrons": 0, "carriers": "on or beside the defect", "lowest_of_the_charges_tried_at_fermi_levels": "above 0.99 eV and below 1.99 eV", "formation_energy_in_r2scan_ev": 8.75, "bonds_of_the_added_Pt": "O at 1.92, O at 1.94, O at 1.98, O at 2.03, O at 2.09, La at 3.71 Å", "other_minima": [{"uncorrected_energy_over_this_in_hse06_ev": 0.47, "unpaired_electrons": 2}], "unpaired_electrons_tried_in_either_method": [0, 2, 4], "starts": {"HSE06": 2, "r²SCAN": 16}, "largest_force_ev_per_angstrom": 0.03, "relaxed_positions_of_atoms_that_moved_over_0.15_angstrom": {"La1": [1.04, 6.76, 3.32], "La2": [10.59, 6.02, 5.75], "La3": [8.96, 5.86, 9.54], "La4": [4.1, 1.21, 1.98], "La5": [2.77, 9.32, 6.3], "La7": [6.97, 10.58, 5.18], "La8": [9.05, 6.1, 2.3], "La9": [1.59, 6.68, 9.65], "La10": [2.69, 10.09, 9.98], "La11": [7.86, 10.18, 1.29], "La14": [9.27, 2.23, 7.22], "La17": [10.72, 10.86, 5.52], "La19": [10.53, 8.57, 11.67], "La20": [8.2, 9.58, 8.35], "O21": [3.52, 7.13, 6.04], "O22": [8.73, 11.31, 6.48], "O23": [1.31, 5.66, 5.55], "O24": [3.9, -0.25, 7.37], "O25": [1.97, 2.56, 6.83], "O26": [2.62, 5.01, 2.99], "O27": [11.48, 1.82, 10.24], "O28": [0.99, 8.71, 1.7], "O29": [5.48, 4.51, 8.49], "O30": [0.45, 9.12, 9.71], "O31": [10.25, 3.84, 8.92], "O34": [1.87, 1.07, 8.87], "O37": [1.73, 8.94, 4.15], "O38": [9.55, 0.35, 8.99], "O39": [3.38, 3.84, 13.03], "O40": [-0.21, 7.11, 8.15], "O41": [9.65, 8.48, 1.73], "O43": [2.52, 8.1, 11.38], "O44": [5.21, 7.75, 3.23], "O45": [5.05, 2.12, 7.64], "O46": [7.08, 3.31, 6.56], "O47": [11.1, 10.28, 3.14], "O48": [11.22, 2.17, 3.61], "O49": [6.54, -0.1, 7.23], "O50": [1.06, 4.17, 9.94], "O51": [7.03, 7.44, 9.38], "O53": [9.82, 8.13, 9.34], "O54": [4.15, 6.17, 10.48], "O56": [9.06, 2.0, 10.97], "O57": [7.08, 7.76, 1.35], "O58": [10.82, 7.67, 3.87], "O59": [8.8, 9.58, 3.93], "O60": [6.53, 5.47, 2.51], "O61": [6.22, 5.98, 6.04], "O62": [8.91, 3.48, 2.91], "O64": [11.43, 1.37, 6.89], "O66": [3.07, 8.28, 8.55], "O67": [7.45, 4.11, 11.05], "O69": [1.53, 2.87, 2.08], "O70": [11.3, 5.95, 1.08], "O71": [2.74, 5.49, 7.87], "O72": [7.89, 9.46, 11.14], "O73": [10.99, 4.02, 11.47], "O74": [7.33, 2.56, 8.98], "O76": [8.67, 6.24, 7.19], "O77": [5.05, 8.65, 10.99], "O78": [10.92, 4.91, 3.48], "O79": [3.48, 9.58, 2.38], "O80": [-0.5, 6.58, 10.99], "O81": [10.18, 10.98, 11.97], "O82": [7.25, 1.76, 4.02], "O83": [1.14, 11.07, 6.75], "O84": [10.45, 9.19, 7.12], "O85": [8.57, 6.88, 11.71], "O86": [9.95, 3.66, 5.45], "O87": [1.65, 11.27, 2.56], "O88": [1.75, 5.15, 0.58], "O90": [8.82, 1.08, 1.87], "Si93": [3.99, 7.5, 11.42], "Si95": [6.24, 3.25, 7.91], "Si96": [2.78, 5.72, 6.24], "Si97": [-0.27, 5.69, 12.3], "Si99": [10.12, 0.91, 10.35], "Si100": [11.44, 3.43, 9.94], "Si101": [10.28, 3.47, 3.88], "Si104": [7.62, 2.59, 10.61], "Si105": [2.46, 4.12, 1.65], "Si106": [5.9, 6.88, 2.07], "Si107": [11.1, 8.35, 8.33], "Si108": [5.21, 0.5, 7.84], "Pt110": [6.88, 7.83, 11.28]}}, {"charge": "−1", "unpaired_electrons": 1, "carriers": "on or beside the defect", "lowest_of_the_charges_tried_at_fermi_levels": "above 1.99 eV and below 2.63 eV", "formation_energy_in_r2scan_ev": 9.94, "correction_included_in_hse06_ev": -0.09, "bonds_of_the_added_Pt": "O at 1.98, O at 2.01, O at 2.03, O at 2.08, O at 2.19, La at 3.57 Å", "atoms_with_most_spin": [{"atom": "Pt110", "spin": 0.46}, {"atom": "O72", "spin": 0.39, "from_the_added_atom_angstrom": 2.2, "bonds": "Pt at 2.19, La at 2.34, La at 2.60, La at 2.70 Å"}], "unpaired_electrons_tried_in_either_method": [1, 3], "starts": {"HSE06": 1, "r²SCAN": 22}, "largest_force_ev_per_angstrom": 0.036, "relaxed_positions_of_atoms_that_moved_over_0.15_angstrom": {"La1": [1.06, 6.78, 3.3], "La2": [10.58, 6.01, 5.72], "La3": [8.91, 5.88, 9.58], "La4": [4.23, 1.21, 2.01], "La7": [7.01, 10.55, 5.19], "La8": [9.06, 6.12, 2.26], "La9": [1.59, 6.71, 9.63], "La10": [2.69, 10.1, 9.98], "La11": [7.82, 10.13, 1.13], "La14": [9.29, 2.26, 7.22], "La17": [10.71, 10.89, 5.53], "La19": [10.48, 8.6, 11.65], "La20": [8.18, 9.59, 8.47], "O21": [3.52, 7.15, 6.02], "O22": [8.72, 11.38, 6.47], "O23": [1.32, 5.65, 5.53], "O24": [3.9, -0.21, 7.35], "O25": [2.0, 2.56, 6.81], "O26": [2.64, 5.01, 2.98], "O27": [11.5, 1.88, 10.2], "O28": [1.0, 8.74, 1.7], "O29": [5.51, 4.53, 8.5], "O30": [0.46, 9.14, 9.67], "O31": [10.25, 3.89, 8.9], "O34": [1.88, 1.09, 8.87], "O37": [1.76, 8.95, 4.14], "O38": [9.61, 0.39, 8.96], "O39": [3.39, 3.83, 13.03], "O40": [-0.18, 7.17, 8.07], "O41": [9.61, 8.54, 1.76], "O42": [7.25, 8.35, 6.46], "O43": [2.52, 8.13, 11.36], "O44": [5.21, 7.73, 3.26], "O45": [5.06, 2.14, 7.64], "O46": [7.09, 3.32, 6.55], "O47": [11.13, 10.27, 3.15], "O48": [11.2, 2.16, 3.6], "O49": [6.55, -0.1, 7.24], "O50": [1.06, 4.22, 9.9], "O51": [7.03, 7.42, 9.37], "O52": [4.55, 0.18, -0.17], "O53": [9.84, 8.11, 9.32], "O54": [4.04, 6.14, 10.49], "O56": [9.08, 1.98, 10.97], "O57": [7.06, 7.71, 1.37], "O58": [10.84, 7.64, 3.83], "O59": [8.9, 9.56, 4.11], "O60": [6.49, 5.43, 2.5], "O61": [6.22, 5.98, 6.05], "O62": [8.89, 3.43, 2.87], "O64": [11.46, 1.42, 6.88], "O66": [3.1, 8.31, 8.54], "O67": [7.47, 4.09, 11.06], "O69": [1.49, 2.91, 2.08], "O70": [11.34, 5.98, 1.08], "O71": [2.75, 5.5, 7.85], "O72": [8.04, 9.58, 11.06], "O73": [10.99, 4.07, 11.45], "O74": [7.35, 2.57, 8.97], "O76": [8.69, 6.23, 7.17], "O77": [5.07, 8.6, 11.0], "O78": [10.9, 4.89, 3.44], "O79": [3.51, 9.57, 2.37], "O80": [-0.47, 6.63, 10.99], "O81": [10.32, 11.02, 11.94], "O82": [7.19, 1.73, 3.97], "O83": [1.14, 11.07, 6.76], "O84": [10.42, 9.23, 7.13], "O85": [8.63, 6.87, 11.77], "O86": [9.92, 3.66, 5.41], "O87": [1.71, 11.3, 2.58], "O88": [1.77, 5.16, 0.57], "Si93": [3.97, 7.48, 11.43], "Si95": [6.26, 3.26, 7.91], "Si96": [2.8, 5.74, 6.22], "Si97": [-0.24, 5.73, 12.29], "Si99": [10.18, 0.93, 10.33], "Si100": [11.44, 3.49, 9.92], "Si101": [10.25, 3.46, 3.85], "Si104": [7.64, 2.58, 10.6], "Si105": [2.47, 4.12, 1.64], "Si106": [5.86, 6.85, 2.08], "Si107": [11.1, 8.37, 8.29], "Si108": [5.21, 0.51, 7.83], "Pt110": [6.88, 7.74, 11.32]}}, {"charge": "−2", "unpaired_electrons": 0, "carriers": "on or beside the defect", "lowest_of_the_charges_tried_at_fermi_levels": "above 2.63 eV and below 4.37 eV", "formation_energy_in_r2scan_ev": 11.82, "correction_included_in_hse06_ev": 0.03, "bonds_of_the_added_Pt": "O at 2.00, O at 2.02, O at 2.03, O at 2.07, La at 3.35 Å", "unpaired_electrons_tried_in_either_method": [0, 2], "starts": {"HSE06": 2, "r²SCAN": 22}, "largest_force_ev_per_angstrom": 0.012, "relaxed_positions_of_atoms_that_moved_over_0.15_angstrom": {"La1": [1.08, 6.8, 3.3], "La2": [10.56, 6.02, 5.72], "La3": [8.87, 5.89, 9.63], "La4": [4.32, 1.22, 2.06], "La7": [7.05, 10.53, 5.22], "La8": [9.05, 6.12, 2.24], "La9": [1.58, 6.75, 9.61], "La10": [2.69, 10.11, 9.99], "La11": [7.79, 10.07, 0.99], "La12": [11.64, 1.08, 1.42], "La14": [9.32, 2.29, 7.23], "La16": [2.06, 3.21, 4.57], "La17": [10.72, 10.92, 5.53], "La19": [10.45, 8.66, 11.65], "La20": [8.16, 9.63, 8.65], "O21": [3.52, 7.16, 6.03], "O22": [8.74, 11.5, 6.4], "O23": [1.33, 5.65, 5.53], "O24": [3.92, -0.19, 7.35], "O25": [2.08, 2.57, 6.82], "O26": [2.64, 5.01, 2.99], "O27": [11.53, 1.97, 10.14], "O28": [1.02, 8.77, 1.73], "O29": [5.56, 4.54, 8.55], "O30": [0.46, 9.17, 9.65], "O31": [10.25, 3.97, 8.89], "O32": [6.56, 2.58, 1.6], "O34": [1.9, 1.12, 8.88], "O36": [4.65, 6.49, 1.0], "O37": [1.77, 8.96, 4.17], "O38": [9.73, 0.44, 8.89], "O39": [3.41, 3.83, 13.04], "O40": [-0.16, 7.23, 8.02], "O41": [9.58, 8.57, 1.78], "O42": [7.23, 8.34, 6.53], "O43": [2.5, 8.15, 11.37], "O44": [5.19, 7.71, 3.3], "O45": [5.09, 2.16, 7.69], "O46": [7.1, 3.33, 6.58], "O47": [11.15, 10.27, 3.16], "O48": [11.21, 2.16, 3.6], "O49": [6.58, -0.08, 7.29], "O50": [1.07, 4.29, 9.89], "O51": [7.02, 7.39, 9.41], "O52": [4.57, 0.19, -0.14], "O53": [9.84, 8.1, 9.32], "O54": [3.96, 6.11, 10.52], "O56": [9.12, 1.91, 10.98], "O57": [7.03, 7.64, 1.41], "O58": [10.85, 7.62, 3.81], "O59": [8.96, 9.54, 4.21], "O60": [6.42, 5.39, 2.54], "O61": [6.22, 5.98, 6.08], "O62": [8.87, 3.38, 2.87], "O64": [11.51, 1.49, 6.85], "O66": [3.12, 8.34, 8.55], "O67": [7.52, 4.05, 11.1], "O69": [1.49, 2.92, 2.07], "O70": [11.36, 6.01, 1.1], "O71": [2.77, 5.52, 7.85], "O72": [8.29, 9.8, 11.06], "O73": [10.99, 4.12, 11.43], "O74": [7.39, 2.57, 8.99], "O76": [8.7, 6.22, 7.18], "O77": [5.06, 8.53, 11.05], "O78": [10.88, 4.88, 3.42], "O79": [3.52, 9.57, 2.4], "O80": [-0.44, 6.68, 11.0], "O81": [10.59, 11.07, 11.89], "O82": [7.12, 1.7, 3.93], "O83": [1.16, 11.08, 6.78], "O84": [10.38, 9.31, 7.17], "O85": [8.64, 6.82, 11.83], "O86": [9.91, 3.67, 5.4], "O87": [1.74, 11.32, 2.64], "O88": [1.78, 5.17, 0.58], "Si93": [3.94, 7.45, 11.47], "Si95": [6.29, 3.27, 7.94], "Si96": [2.81, 5.75, 6.23], "Si97": [-0.23, 5.77, 12.29], "Si98": [1.25, 1.29, 7.4], "Si99": [10.27, 0.93, 10.3], "Si100": [11.44, 3.57, 9.9], "Si101": [10.24, 3.45, 3.84], "Si104": [7.69, 2.55, 10.62], "Si105": [2.49, 4.13, 1.64], "Si106": [5.81, 6.81, 2.11], "Si107": [11.09, 8.41, 8.28], "Si108": [5.23, 0.52, 7.85], "Pt110": [6.82, 7.59, 11.39]}}, {"charge": "−3", "unpaired_electrons": 1, "carriers": "on or beside the defect", "formation_energy_in_r2scan_ev": 15.7, "correction_included_in_hse06_ev": 0.34, "bonds_of_the_added_Pt": "O at 2.03, O at 2.09, O at 2.24, La at 3.23 Å", "atoms_with_most_spin": [{"atom": "Pt110", "spin": 0.65}, {"atom": "O51", "spin": 0.16, "from_the_added_atom_angstrom": 2.2, "bonds": "Pt at 2.24, La at 2.32, La at 2.38, La at 2.42 Å"}, {"atom": "O57", "spin": 0.12, "from_the_added_atom_angstrom": 2.5, "bonds": "Si at 1.61, La at 2.45, La at 2.54 Å"}], "unpaired_electrons_tried_in_either_method": [1, 3], "starts": {"HSE06": 1, "r²SCAN": 25}, "largest_force_ev_per_angstrom": 0.012, "relaxed_positions_of_atoms_that_moved_over_0.15_angstrom": {"La1": [1.07, 6.83, 3.28], "La2": [10.58, 6.06, 5.68], "La3": [8.88, 5.99, 9.52], "La4": [4.26, 1.23, 2.0], "La5": [2.68, 9.38, 6.33], "La7": [7.05, 10.49, 5.22], "La8": [9.03, 6.16, 2.19], "La9": [1.63, 6.75, 9.67], "La10": [2.72, 10.11, 9.99], "La11": [7.67, 9.97, 1.05], "La13": [3.02, 3.42, 8.85], "La14": [9.28, 2.24, 7.18], "La17": [10.77, 10.91, 5.47], "La19": [10.42, 8.69, 11.61], "La20": [7.96, 9.65, 8.78], "O21": [3.46, 7.2, 6.02], "O22": [8.79, 11.34, 6.46], "O23": [1.3, 5.69, 5.52], "O24": [3.9, -0.2, 7.35], "O25": [1.94, 2.82, 6.86], "O26": [2.57, 5.0, 2.94], "O27": [11.51, 1.99, 10.1], "O28": [0.99, 8.8, 1.71], "O29": [5.54, 4.54, 8.55], "O30": [0.56, 9.12, 9.5], "O31": [10.18, 3.95, 8.85], "O34": [1.93, 1.14, 8.77], "O37": [1.7, 9.03, 4.17], "O38": [9.68, 0.43, 8.89], "O39": [3.37, 3.84, 13.01], "O41": [9.6, 8.61, 1.7], "O43": [2.55, 8.19, 11.39], "O45": [5.03, 2.18, 7.67], "O46": [7.08, 3.32, 6.59], "O47": [11.14, 10.29, 3.09], "O48": [11.19, 2.17, 3.58], "O49": [6.54, -0.01, 7.23], "O50": [1.02, 4.32, 9.86], "O51": [7.04, 7.44, 9.13], "O53": [9.86, 8.3, 9.09], "O54": [3.97, 6.14, 10.57], "O55": [8.42, 6.53, 4.59], "O56": [9.12, 1.92, 10.98], "O58": [10.82, 7.62, 3.7], "O59": [8.95, 9.56, 4.12], "O61": [6.22, 5.98, 6.03], "O62": [8.88, 3.38, 2.82], "O64": [11.47, 1.43, 6.86], "O66": [3.16, 8.35, 8.56], "O67": [7.5, 4.04, 11.11], "O68": [4.54, 9.83, 4.92], "O69": [1.42, 2.94, 2.0], "O70": [11.39, 6.03, 1.1], "O71": [2.78, 5.53, 7.84], "O72": [8.23, 9.78, 11.08], "O73": [10.94, 4.18, 11.37], "O74": [7.35, 2.54, 9.0], "O76": [8.71, 6.22, 7.1], "O77": [5.12, 8.57, 11.08], "O78": [10.88, 4.89, 3.41], "O80": [-0.46, 6.78, 10.99], "O81": [10.61, 11.08, 11.83], "O82": [7.19, 1.71, 3.98], "O83": [1.27, 11.4, 6.51], "O84": [10.97, 9.0, 6.71], "O85": [8.75, 6.77, 11.78], "O86": [9.88, 3.66, 5.38], "O87": [1.67, 11.37, 2.58], "O88": [1.76, 5.18, 0.49], "Si93": [4.0, 7.5, 11.5], "Si95": [6.26, 3.27, 7.95], "Si96": [2.78, 5.76, 6.21], "Si97": [-0.26, 5.81, 12.26], "Si98": [1.24, 1.41, 7.32], "Si99": [10.26, 0.95, 10.27], "Si100": [11.39, 3.59, 9.85], "Si101": [10.23, 3.46, 3.82], "Si104": [7.68, 2.54, 10.63], "Si105": [2.43, 4.14, 1.58], "Si107": [11.2, 8.32, 8.14], "Si108": [5.19, 0.55, 7.82], "Pt110": [6.88, 7.47, 11.37]}}, {"charge": "−4", "unpaired_electrons": 0, "carriers": "on or beside the defect", "lowest_of_the_charges_tried_at_fermi_levels": "above 4.37 eV", "formation_energy_in_r2scan_ev": 18.77, "correction_included_in_hse06_ev": 1.06, "bonds_of_the_added_Pt": "O at 1.99, O at 2.06, La at 2.81 Å", "other_minima": [{"uncorrected_energy_over_this_in_hse06_ev": 0.27, "unpaired_electrons": 0}, {"uncorrected_energy_over_this_in_hse06_ev": 0.62, "unpaired_electrons": 0}], "unpaired_electrons_tried_in_either_method": [0, 2], "starts": {"HSE06": 3, "r²SCAN": 27}, "largest_force_ev_per_angstrom": 0.034, "relaxed_positions_of_atoms_that_moved_over_0.15_angstrom": {"La1": [1.05, 6.81, 3.22], "La2": [10.69, 5.9, 5.7], "La3": [8.85, 5.95, 9.37], "La4": [4.22, 1.23, 1.93], "La5": [2.52, 9.34, 6.34], "La7": [7.05, 10.41, 5.12], "La8": [8.98, 6.13, 2.31], "La10": [2.72, 10.14, 10.02], "La11": [7.46, 9.66, 0.94], "La13": [3.04, 3.39, 8.76], "La14": [9.26, 2.13, 7.14], "La17": [10.8, 10.87, 5.43], "La19": [10.55, 8.71, 11.54], "La20": [7.95, 9.5, 8.61], "O21": [3.45, 7.2, 6.05], "O22": [8.8, 11.22, 6.45], "O23": [1.28, 5.75, 5.5], "O24": [3.84, -0.29, 7.31], "O25": [1.71, 3.01, 6.88], "O26": [2.52, 4.97, 2.92], "O27": [11.49, 1.96, 9.95], "O28": [0.98, 8.79, 1.66], "O29": [5.47, 4.42, 8.4], "O31": [10.25, 3.94, 8.71], "O32": [6.54, 2.5, 1.62], "O34": [1.97, 1.15, 8.62], "O36": [4.94, 6.53, 0.98], "O37": [1.69, 9.02, 4.11], "O39": [3.3, 3.84, 12.95], "O40": [0.0, 7.02, 8.14], "O41": [9.61, 8.64, 1.69], "O42": [7.4, 8.32, 6.32], "O43": [2.74, 8.22, 11.45], "O44": [4.72, 7.7, 3.31], "O45": [5.0, 2.09, 7.46], "O46": [7.12, 3.27, 6.53], "O47": [11.19, 10.26, 3.08], "O48": [11.19, 2.06, 3.6], "O49": [6.48, -0.15, 7.12], "O50": [1.07, 4.29, 9.88], "O51": [7.04, 7.35, 8.91], "O53": [9.93, 8.33, 8.74], "O54": [4.37, 6.43, 10.5], "O56": [9.09, 1.91, 10.87], "O57": [7.05, 7.71, 2.2], "O58": [10.88, 7.61, 3.72], "O59": [9.05, 9.51, 4.19], "O60": [6.1, 5.35, 2.91], "O61": [6.27, 5.96, 6.03], "O62": [8.9, 3.27, 2.84], "O63": [4.0, 2.37, 3.85], "O64": [11.43, 1.3, 6.86], "O66": [3.07, 8.36, 8.62], "O67": [7.45, 3.99, 10.73], "O68": [4.48, 9.82, 4.92], "O69": [1.31, 2.95, 1.94], "O70": [11.26, 5.99, 1.02], "O71": [2.75, 5.55, 7.87], "O72": [8.3, 9.39, 10.98], "O73": [10.91, 4.11, 11.29], "O74": [7.28, 2.31, 8.85], "O76": [8.78, 6.12, 7.08], "O77": [5.27, 8.95, 11.45], "O78": [10.96, 4.77, 3.43], "O79": [3.4, 9.78, 2.41], "O80": [-0.56, 6.71, 10.93], "O81": [10.57, 11.08, 11.77], "O82": [7.19, 1.61, 3.95], "O83": [1.36, 11.72, 6.25], "O84": [11.73, 9.21, 6.78], "O85": [7.39, 5.81, 12.55], "O86": [9.92, 3.57, 5.38], "O87": [1.58, 11.4, 2.5], "O88": [1.68, 5.21, 0.48], "O90": [8.72, 0.83, 1.78], "Si94": [7.68, 6.74, 5.99], "Si95": [6.24, 3.16, 7.84], "Si96": [2.74, 5.77, 6.23], "Si97": [-0.35, 5.76, 12.21], "Si98": [1.21, 1.49, 7.22], "Si100": [11.41, 3.57, 9.77], "Si101": [10.25, 3.37, 3.82], "Si102": [7.82, 1.98, 2.5], "Si104": [7.63, 2.45, 10.47], "Si105": [2.37, 4.11, 1.55], "Si107": [11.44, 8.36, 8.13], "Si108": [5.15, 0.47, 7.71], "Pt110": [7.87, 7.45, 11.53]}}]}